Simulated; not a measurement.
{"formula": "Hf3B3C", "space_group": "Cmcm", "property": "orbital make-up of the electronic states", "method": {"name": "r²SCAN, with Löwdin's projections of the states", "program": "our DFT code", "known_error": "In our tests on 61 crystals, our DFT code and VASP agreed within 0.05 eV on a centre and 1 point on a share nine times in ten, but another choice of orbitals often changes a share by 10 to 60% of itself, and typically moves a centre by 0.1 eV, or by 0.3 for an early metal's d and 0.7 for a metal's p."}, "notes": ["Our DFT code projects the states on free atoms' orbitals, made orthogonal by Löwdin's method, and our own script averages over energy, so counts and shares are approximate.", "A shell's centre is the mean energy of the middle 80% of its filled states, over all its element's atoms, and its marks are the means around their 10% and 90% points. Its count includes its share of the bonds, so a formally empty shell has one too.", "Energies are from the Fermi level, and states are counted down to −17 eV. A shell may have gaps between its marks, so its centre is a mean and needn't be a level. Weight in a distant band can pull a mark far out, and the centre too.", "Densities of states are of both spins, and are converged to about 5%, except beside narrow peaks and in dips. Those at the Fermi level are averaged over about 0.1 eV, so beside a steep edge they take in its tail.", "The rest of the states lies in shells that aren't named, such as most elements' outer s, or in no orbital, as between the atoms. Most metals' empty p shells aren't projected on, so their neighbours' counts and shares take in part of that weight.", "These states are calculated without spin–orbit coupling, which would split Hf 5d."], "values": {"filled_shells": {"Hf 5d": {"electrons_per_atom": 2.9, "centre_eV": null, "lower_mark_eV": null, "upper_mark_eV": -0.7}, "B 2p": {"electrons_per_atom": 2.5, "centre_eV": null, "lower_mark_eV": null, "upper_mark_eV": -2.0}, "C 2p": {"electrons_per_atom": 3.4, "centre_eV": -3.15, "lower_mark_eV": -5.1, "upper_mark_eV": -1.7}}, "states_at_the_fermi_level_per_eV_per_atom": 0.25, "mean_states_per_eV_per_atom_in_ranges_from_the_fermi_level": {"−1.5 to 0 eV": 0.23, "−0.3 to 0 eV": 0.27, "0 to 0.3 eV": 0.19, "0 to 1.5 eV": 0.22}, "shares_at_the_fermi_level_percent": {"Hf 5d": 76, "B 2p": 13, "C 2p": 7, "the rest": 4}, "states_at_the_fermi_level_per_eV_per_atom_of_its_element": {"Hf 5d": 0.43, "B 2p": 0.077, "C 2p": 0.11}}, "structure": {"cell": {"a": 3.414, "b": 29.718, "c": 3.191}, "sites": [["Hf", "4c", 0, 0.046, 0.25], ["Hf", "4c", 0, 0.7131, 0.25], ["Hf", "4c", 0, 0.8632, 0.25], ["B", "4c", 0, 0.4233, 0.25], ["B", "4c", 0, 0.4846, 0.25], ["B", "4c", 0, 0.6082, 0.25], ["C", "4c", 0, 0.7887, 0.25]], "relaxed_in": "r²SCAN", "starting_structure": "a calculated one from the Open Quantum Materials Database"}, "ground_state": {"method": "r²SCAN", "program": "our DFT code", "energy_above_hull_meV_per_atom": 38, "magnetic_order": "none"}, "notes_on_the_results": {"notes": ["Part of Hf 5d lies far down, among the s bands, which pull its lower mark down to −9.2 eV, and can pull its centre too, which comes out at −3.46 eV, so neither is given as a value.", "Part of B 2p lies far down, among the s bands, which pull its lower mark down to −9.1 eV, and can pull its centre too, which comes out at −4.48 eV, so neither is given as a value.", "Within 1.5 eV of the Fermi level the density of states, per eV and atom and averaged over about 0.1 eV, is highest (0.31) at +1.30 eV. Within 1.5 eV of the Fermi level it is lowest (0.13) at +0.40 eV."]}, "run_times": {"this_property": ["Our DFT code, r²SCAN single point with density of states (14 atoms, 11×11×11 k-mesh, 7,581-point k-mesh for the density of states): 89 s on 16 vCPUs (AMD EPYC)."]}}